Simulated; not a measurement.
{"formula": "YOs2", "space_group": "P6_3/mmc", "property": "relaxed structure and ground state", "method": {"name": "RPBE", "program": "dft", "in_general": "The crystal is relaxed with density functional theory in a plane-wave PAW code, using RPBE, a GGA functional, with spin. DFT starts from a learned potential's guess (PET-MAD or PET-OMat) where that lies near the starting structure, and from the starting structure too where the guess goes far. A few collinear magnetic orders are tried wherever a moment survives, and the relaxation keeps the starting symmetry unless such an order lowers it. All this is at 0 K, for perfectly ordered crystals, without zero-point energy, spin–orbit coupling, a Hubbard U or long-range dispersion forces."}, "values": {"volume_Å3_per_atom": 18.38, "density_g_per_cm3": 14.13, "formation_energy_eV_per_atom": -0.29, "band_gap_eV": 0.0, "magnetic_order": "none"}, "structure": {"cell": {"a": 5.343, "c": 8.924}, "sites": [["Y", "4f", "1/3", "2/3", 0.0657], ["Os", "2a", 0, 0, 0], ["Os", "6h", 0.8284, 0.6568, 0.25]], "relaxed_in": "RPBE", "starting_structure": "a calculated one from the Materials Project", "before_relaxation": {"space_group": "P6_3/mmc", "cell": {"a": 5.278, "c": 8.931}, "sites": [["Y", "4f", "1/3", "2/3", 0.0657], ["Os", "2a", 0, 0, 0], ["Os", "6h", 0.8288, 0.6576, 0.25]]}}, "notes_on_the_results": {"notes": ["Relaxed YOs₂: space group P6_3/mmc, 12 atoms in the primitive cell, 18.38 Å³ per atom, 14.13 g/cm³", "Neighbours: Y has 12 Os (9 at 3.14 and 3 at 3.19 Å) and 4 Y (1 at 3.29 and 3 at 3.30 Å). Os1 has 6 Os at 2.74 Å and 6 Y at 3.14 Å [icosahedron]. Os2 has 6 Os (2 at 2.59, 2 at 2.74 and 2 at 2.75 Å) and 6 Y (4 at 3.14 and 2 at 3.19 Å) [icosahedron].", "Formation energy: −0.290 eV per atom, from hcp Y (space group P6_3/mmc) and hcp Os (space group P6_3/mmc).", "Magnetism: no moments. No lower state came from starting with parallel or opposed spins.", "Band gap (RPBE): none, so it is a metal. The density of states at the Fermi level, averaged over about 0.1 eV, is 1.14 per eV per atom."]}, "run_times": {"this_calculation": ["RPBE single point, 16 runs (12 atoms): from 5 s (192 k-points, light settings) to 46 s (196 k-points, spin-polarised, light settings) on 4 vCPUs, summing to 4.5 min.", "RPBE single point, 3 runs (spin-polarised, light settings): from 14 s (24 atoms, 96 k-points) to 35 s (12 atoms, 196 k-points) on 16 vCPUs, summing to 69 s.", "RPBE relaxation (12 atoms, 245 k-points, 6 steps): 24 s on 4 vCPUs (AMD EPYC).", "RPBE relaxation (12 atoms, 486 k-points, 6 steps): 17 s on 16 vCPUs (AMD EPYC).", "RPBE single point with band energies (12 atoms, 320 k-points, bands at 95 k-points): 43 s on 4 vCPUs (Intel Xeon).", "Together these used 45 vCPU-minutes."]}}